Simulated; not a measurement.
{"formula": "Cs2Na2ThSe4", "space_group": "C2/m", "property": "refractive index and optical absorption", "method": {"name": "r²SCAN+rVV10 by independent particles, moved to HSE06's gap, without excitons, local fields, phonons or spin–orbit coupling", "program": "dft", "known_error": "In our tests on 54 crystals with direct gaps over 1.2 eV, it missed the refractive index measured below the gap by 3% on average, while Abbe numbers were about a quarter too high, and absorption near the edge was often only half the measured."}, "notes": ["The onsets share the error of HSE06's gap. In our tests on 150 semiconductors to which it gave 1 to 4 eV, HSE06 missed the measured gap by 0.3 eV on average, and was up to about 1 eV too narrow in ionic ones.", "The remaining notes are on the crystal's structure and ground state.", "The gap in r²SCAN+rVV10 is typically 20 to 30% too narrow, by our tests."], "caution": "Some of these results are doubtful; see the notes after them.", "structure": {"cell": {"a": 16.667, "b": 4.5, "c": 8.344, "beta": 110.14}, "sites": [["Cs", "4i", 0.137, 0, 0.5612], ["Na", "4i", 0.3193, 0, 0.0242], ["Th", "2a", 0, 0, 0], ["Se", "4i", 0.1854, 0, 0.171], ["Se", "4i", 0.4912, 0, 0.2279]], "relaxed_in": "r²SCAN+rVV10", "starting_structure": "a calculated one from the Alexandria database"}, "values": {"refractive_index_at_long_wavelengths": 2.16, "electronic_permittivity": 4.65, "refractive_index_at_589_nm": 2.28, "refractive_index_at_589_nm_by_polarisation": {"at 11° from c": 2.21, "at 31° from a": 2.31, "along b": 2.33}, "birefringence_at_long_wavelengths": 0.082, "birefringence_at_589_nm": 0.115, "abbe_number": 12, "onset_of_direct_absorption_at_1_per_μm_eV": 3.24, "onset_above_band_gap_eV": 0.34, "onset_of_direct_absorption_at_10_per_μm_eV": 3.79, "direct_absorption_at_589_nm_per_μm": 0, "efficiency_of_an_ideal_solar_cell_0.5_μm_thick_by_direct_absorption_percent": 2.9}, "ground_state": {"method": "r²SCAN+rVV10", "program": "dft", "energy_above_hull_meV_per_atom": 27, "magnetic_order": "none"}, "notes_on_the_results": {"notes": ["Every transition is moved up by 0.38 eV, which makes the least direct gap 2.94 eV, as in HSE06. The band gap in HSE06 is 2.90 eV, and without phonons nothing is absorbed between the two.", "The transition across r²SCAN+rVV10's least direct gap, at Γ, is weak: its Kane energy 2|p|²/m is 0.17 eV, as a mean over polarisations. The first transition at that point whose mean Kane energy is 1 eV or more lies 0.63 eV higher.", "Some polarisation reaches 1 per μm at 3.22 eV, and at 3.83 eV all of them do, a spread of 0.61 eV.", "Up to 10 eV, the mean ε₂, smoothed, has peaks of 7.1 at 4.6 eV and 6.6 at 5.9 eV.", "Sunlight (AM1.5G) offers 2.4 mA/cm² above the band gap of 2.90 eV, of which a film 500 nm thick on a mirror, with no reflection at its front, absorbs 1.2. With only the radiative loss of a perfect absorber with that gap, a film's efficiency would be 2.9%.", "Spin–orbit coupling, which is left out, narrows the least direct gap by 0.06 eV, and may move the onsets by as much."]}, "run_times": {"this_property": ["HSE06 single point with band energies (9 atoms, 36 k-points, bands at 2 k-points): 1.7 min on 16 vCPUs (AMD EPYC).", "r²SCAN+rVV10 single point with independent-particle optics, 2 runs (9 atoms, 60 k-points): 31 s (1 k-point for the optics, 34 empty bands) and 25 min (64 empty bands) on 4 vCPUs (AMD EPYC).", "Together these used 2.1 vCPU-hours."]}}